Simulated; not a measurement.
{"formula": "LiSrMoF6", "space_group": "P312", "property": "refractive index and optical absorption", "method": {"name": "r²SCAN+U by independent particles, moved to HSE06's gap, without excitons, local fields, phonons or spin–orbit coupling", "program": "dft", "known_error": "We have no test on magnets, and in our tests on 54 other crystals with direct gaps over 1.2 eV, it missed the refractive index measured below the gap by 3% on average."}, "notes": ["In a magnet one shift for all transitions is crude, and those within an ion's own shell, which colour many such crystals, are missing.", "The onsets share the error of HSE06's gap. In our one test on a magnet of a 4d or 5d metal HSE06's gap was about 2 eV wider than the measured one, and in 44 magnetic insulators of 3d metals it missed by 0.7 eV on average.", "The remaining notes are on the crystal's structure and ground state.", "The gap in r²SCAN+U may be too narrow, but a U on Mo or W can also open a gap in a crystal that is really a metal.", "r²SCAN+U can choose the wrong magnetic order, or give one to a crystal that really has none."], "caution": "The crystal's structure or ground state is in some doubt; see the notes after the results.", "values": {"refractive_index_at_long_wavelengths": 1.51, "electronic_permittivity": 2.28, "refractive_index_at_589_nm": 1.52, "birefringence_at_long_wavelengths": 0.004, "birefringence_at_589_nm": 0.005, "abbe_number": 68, "onset_of_direct_absorption_at_1_per_μm_eV": 7.57, "onset_above_band_gap_eV": 3.01, "onset_of_direct_absorption_at_10_per_μm_eV": 8.47, "direct_absorption_at_589_nm_per_μm": 0, "efficiency_of_an_ideal_solar_cell_0.5_μm_thick_by_direct_absorption_percent": 0.0}, "structure": {"cell": {"a": 5.34, "c": 5.265}, "sites": [["Li", "1a", 0, 0, 0], ["Sr", "1d", "1/3", "2/3", 0.5], ["Mo", "1e", "2/3", "1/3", 0], ["F", "6l", 0.3308, 0.0222, 0.7865]], "relaxed_in": "r²SCAN+U (U = 2.7 eV on Mo)", "starting_structure": "a calculated one from the Alexandria database"}, "ground_state": {"method": "r²SCAN+U", "program": "dft", "energy_above_hull_meV_per_atom": 4, "magnetic_order": "ferromagnetic", "kind_of_order_is_decided_in_this_method": false}, "notes_on_the_results": {"notes": ["Every transition is moved up by 0.08 eV, which makes the least direct gap 4.84 eV, as in HSE06. The band gap in HSE06 is 4.57 eV, and without a phonon or the flip of a spin nothing is absorbed between the two.", "The transition across r²SCAN+U's least direct gap, at Γ, is weak: its Kane energy 2|p|²/m is 0.02 eV, as a mean over polarisations (0.03 across c and 0.00 along c). That is summed over the 2 transitions within about 0.03 eV of the lowest. No transition at that point up to 3.0 eV higher has a mean Kane energy of 1 eV.", "Direct absorption that is under 1 per μm, but can still matter in a thick piece, begins at the least direct gap of 4.84 eV.", "Some polarisation reaches 1 per μm at 7.30 eV, and at 7.60 eV all of them do, a spread of 0.29 eV. By axis, it is first reached at 7.57 eV across c and 7.30 eV along c. In between, the strongest absorption falls back to 0.61 per μm, at 7.54 eV.", "Up to 12 eV, the mean ε₂, smoothed by 0.1 eV, has peaks of 2.8 at 9.0 eV and 2.7 at 9.8 eV.", "The remaining notes are on the crystal's structure and ground state.", "The magnetic order is undecided, since the lowest states are too close to rank with confidence.", "The gap depends on the order: in r²SCAN+U and on the same k-points, another state, with opposed spins and no net moment, has a gap that is 0.14 eV wider."]}, "run_times": {"this_property": ["HSE06 single point with band energies (9 atoms, 4×4×4 k-mesh, bands at 3 k-points, spin-polarised): 49 s on 16 vCPUs (Intel Xeon).", "PBEsol+U single point (9 atoms, 3×3×3 k-mesh, spin-polarised): 9 s on 4 vCPUs (Intel Xeon).", "HSE06 single point (9 atoms, 4×4×4 k-mesh, spin-polarised): 23 s on 16 vCPUs (Intel Xeon).", "r²SCAN+U single point with independent-particle optics (9 atoms, 336 k-points, 75 bands, k·p interpolation between the k-points, spin-polarised): 2.9 min on 4 vCPUs (Intel Xeon).", "r²SCAN+U single point with independent-particle optics (9 atoms, 336 k-points, 1 k-point for the optics, 28 empty bands, spin-polarised): 2.8 min on 4 vCPUs (Intel Xeon).", "Together these used 42 vCPU-minutes."]}}